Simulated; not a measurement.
{"formula": "NdCrAsO", "space_group": "P4/nmm", "property": "plasma frequency and Fermi velocity", "method": {"name": "r²SCAN", "program": "Our DFT code and BoltzTraP2 26.3.1", "known_error": "In our tests on 28 metals, its plasma frequencies missed the measured ones by 13% in the median and were mostly too high, most of all in the magnets Fe and FeSn, at 1.7 and 2.6 times the measured."}, "notes": ["BoltzTraP2 interpolated the bands from 468 irreducible k-points. The sums over the Fermi surface are at 300 K, without spin–orbit coupling. The plasma frequency is Drude's, unscreened. All electrons are taken to have one mean free path λ, which isn't calculated. Correlations that make electrons heavier are left out.", "These are the figures of the magnetic order that is given, and can change much with that order.", "The remaining notes are on the crystal's structure and ground state.", "Nd is calculated as trivalent, with its 4f electrons held in the core, so their moment and levels are left out. Its PAW file is pslibrary's, regenerated with an added f projector that was set by agreement with VASP.", "r²SCAN can give a metal moments that are too large, or that the real one lacks, and can choose the wrong order.", "r²SCAN puts the magnetic metals Cr, Fe and Co too low in energy beside many of their compounds, so this crystal's energy above the hull may be too high."], "values": {"plasma_frequency_eV": 2.49, "rms_fermi_velocity_1e5_m_per_s": 3.02, "resistivity_times_mean_free_path_1e-16_ohm_m2": 25.6, "lowest_plasma_frequency_eV": 0.54, "highest_plasma_frequency_eV": 3.03, "resistivity_times_mean_free_path_along_best_axis_1e-16_ohm_m2": 17.4, "resistivity_times_mean_free_path_along_worst_axis_1e-16_ohm_m2": 381}, "structure": {"origin_choice": 2, "cell": {"a": 4.017, "c": 8.993}, "sites": [["Nd", "2c", 0.25, 0.25, 0.3676], ["Cr", "2a", 0.75, 0.25, 0], ["As", "2c", 0.25, 0.25, 0.8296], ["O", "2b", 0.75, 0.25, 0.5]], "relaxed_in": "r²SCAN", "starting_structure": "a measured one from the Crystallography Open Database"}, "ground_state": {"method": "r²SCAN", "program": "our DFT code", "energy_above_hull_meV_per_atom": 16, "magnetic_order_without_4f_moments": "antiferromagnetic"}, "notes_on_the_results": {"notes": ["The plasma frequency is 3.03 eV in the ab plane and 0.54 along c, with a root mean square of 2.49. On their own k-mesh, these sums have 0.47 states per eV and atom at the Fermi level.", "The resistivity times λ is 17.4 × 10⁻¹⁶ Ω m² in the ab plane and 381 along c, with a harmonic mean of 25.6."]}, "run_times": {"this_property": ["Our DFT code, r²SCAN single point with band energies, 7 runs (16 atoms, 288 k-points, spin-polarised): from 23 s (bands at 40 k-points) to 73 s (bands at 468 k-points) on 16 vCPUs (AMD EPYC), summing to 5.7 min.", "BoltzTraP2, band interpolation and Boltzmann transport, 4 runs (16 atoms, 12 bands): from 3 s (40 irreducible k-points) to 6 s (468 irreducible k-points) on 4 vCPUs (AMD EPYC), summing to 15 s.", "Together these used 92 vCPU-minutes."]}}